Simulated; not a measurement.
{"series": "Loss of an alkene from X in GeCl3X, in the gas", "what_changes": "the ligand X", "about": "These values are gathered from the members' own records, and the series may have further members that aren't given here. A pair of members is compared in the methods that have both. The methods disagree on it if two put it in opposite orders, each by more than any stated margin, and it's otherwise too close to tell if one is within that margin. Signs are counted likewise. A percentage is null where the mean size is within the margin. Agreement between methods doesn't show that they're right.", "quantities": [{"quantity": "the reaction's enthalpy at 298 K, in kJ/mol", "methods_and_checks": ["Single points, in Gaussian bases, on PBE0-D3(BJ) structures, with shared vibrational and spin–orbit terms. CCSD(T) is in a triple-zeta basis, with MP2's correction to quadruple zeta. A member may never have been made. The check that follows covers only the members that are marked as within it. On 16 measured enthalpies of reductive elimination (of H2, CH4, SiH4 or a halogen, mostly from groups 13 and 14), ωB97M-V is off by a mean of 11 kJ/mol (3.7%), and passes the marks that were set beforehand."], "members": [{"member": "GeCl3(NHEt) (X = NHEt, ethylamido)", "ωB97M-V": 70.8, "PBE0-D3(BJ)": 85.0, "r²SCAN-D4": 75.5, "ωB97M(2)": 73.6, "CCSD(T)": 68.4}, {"member": "GeCl3(NHiPr) (X = NHiPr, isopropylamido)", "ωB97M-V": 71.5, "PBE0-D3(BJ)": 81.8, "r²SCAN-D4": 72.7, "ωB97M(2)": 74.8, "CCSD(T)": 70.9}, {"member": "GeCl3(NHtBu) (X = NHtBu, tert-butylamido)", "ωB97M-V": 69.6, "PBE0-D3(BJ)": 74.9, "r²SCAN-D4": 67.0, "ωB97M(2)": 72.7, "CCSD(T)": 69.8}, {"member": "GeCl3(NEtMe) (X = NEtMe, ethylmethylamido)", "ωB97M-V": 80.1, "PBE0-D3(BJ)": 93.4, "r²SCAN-D4": 83.9, "ωB97M(2)": 82.7, "CCSD(T)": 77.8}, {"member": "GeCl3(NEt2) (X = NEt2, diethylamido)", "ωB97M-V": 75.7, "PBE0-D3(BJ)": 88.8, "r²SCAN-D4": 78.8, "ωB97M(2)": 78.1, "CCSD(T)": 73.6}, {"member": "GeCl3(NiPr2) (X = NiPr2, diisopropylamido)", "ωB97M-V": 65.3, "PBE0-D3(BJ)": 72.5, "r²SCAN-D4": 62.7, "ωB97M(2)": 67.1, "CCSD(T)": 63.7}, {"member": "GeCl3(OEt) (X = OEt, ethoxo)", "ωB97M-V": 62.1, "PBE0-D3(BJ)": 74.1, "r²SCAN-D4": 68.3, "ωB97M(2)": 65.0, "CCSD(T)": 59.0}, {"member": "GeCl3(OiPr) (X = OiPr, isopropoxo)", "ωB97M-V": 67.6, "PBE0-D3(BJ)": 75.1, "r²SCAN-D4": 71.0, "ωB97M(2)": 71.0, "CCSD(T)": 66.3}, {"member": "GeCl3(OtBu) (X = OtBu, tert-butoxo)", "ωB97M-V": 65.6, "PBE0-D3(BJ)": 68.6, "r²SCAN-D4": 65.6, "ωB97M(2)": 68.3, "CCSD(T)": 64.5}, {"member": "GeCl3(StBu) (X = StBu, tert-butanethiolato)", "ωB97M-V": 81.9, "PBE0-D3(BJ)": 90.8, "r²SCAN-D4": 83.0, "ωB97M(2)": 86.0, "CCSD(T)": 83.6}], "agreement": {"margin": 4.0, "all methods": {"on_each_member's_sign": {"agree": 10, "disagree": 0}, "on_each_pair's_order": {"agree": 24, "disagree": 2, "too_close_to_tell": 19}}, "PBE0-D3(BJ) against ωB97M-V": {"on_each_member's_sign": {"agree": 10, "disagree": 0}, "on_each_pair's_order": {"agree": 27, "disagree": 0, "too_close_to_tell": 18}, "mean_difference": 9.48, "mean_absolute_difference_as_percent_of_the_mean_size": 13.3, "mean_absolute_difference_in_changes_between_members_as_percent_of_their_mean_size": 58.3}, "r²SCAN-D4 against ωB97M-V": {"on_each_member's_sign": {"agree": 10, "disagree": 0}, "on_each_pair's_order": {"agree": 29, "disagree": 0, "too_close_to_tell": 16}, "mean_difference": 1.83, "mean_absolute_difference_as_percent_of_the_mean_size": 4.0, "mean_absolute_difference_in_changes_between_members_as_percent_of_their_mean_size": 45.8}, "ωB97M(2) against ωB97M-V": {"on_each_member's_sign": {"agree": 10, "disagree": 0}, "on_each_pair's_order": {"agree": 31, "disagree": 0, "too_close_to_tell": 14}, "mean_difference": 2.91, "mean_absolute_difference_as_percent_of_the_mean_size": 4.1, "mean_absolute_difference_in_changes_between_members_as_percent_of_their_mean_size": 9.4}, "CCSD(T) against ωB97M-V": {"on_each_member's_sign": {"agree": 10, "disagree": 0}, "on_each_pair's_order": {"agree": 29, "disagree": 0, "too_close_to_tell": 16}, "mean_difference": -1.26, "mean_absolute_difference_as_percent_of_the_mean_size": 2.3, "mean_absolute_difference_in_changes_between_members_as_percent_of_their_mean_size": 21.2}}}, {"quantity": "the saddle point's enthalpy over the separate reactants at 298 K, in kJ/mol", "methods_and_checks": ["Single points, in Gaussian bases, on PBE0-D3(BJ) structures, with shared vibrational and spin–orbit terms. CCSD(T) is in a triple-zeta basis, with MP2's correction to quadruple zeta. A member may never have been made. The check that follows covers only the members that are marked as within it. A check on 9 measured activation energies (of β-hydride elimination from alkyls of B, Al and Ga, and of the decay of SiH4, Si2H6 and GeH4) missed its marks, as only 5 gave a saddle in PBE0. With ωB97M-V added for such saddles, 9 of the same cases give one, and ωB97M-V is off by a mean of 10 kJ/mol (6.3%), and most on Si2H6, whose saddle lies under its products. Its changes between like molecules are 83% off, and too few are clear for a verdict."], "members": [{"member": "GeCl3(NHEt) (X = NHEt, ethylamido)", "ωB97M-V": 301.2, "PBE0-D3(BJ)": 290.7, "r²SCAN-D4": 273.4, "ωB97M(2)": 303.2, "CCSD(T)": 301.2}, {"member": "GeCl3(NHiPr) (X = NHiPr, isopropylamido)", "ωB97M-V": 285.4, "PBE0-D3(BJ)": 274.0, "r²SCAN-D4": 254.1, "ωB97M(2)": 288.3, "CCSD(T)": 288.2}, {"member": "GeCl3(NHtBu) (X = NHtBu, tert-butylamido)", "ωB97M-V": 266.5, "PBE0-D3(BJ)": 253.9, "r²SCAN-D4": 233.1, "ωB97M(2)": 270.7, "CCSD(T)": 273.0}, {"member": "GeCl3(NEtMe) (X = NEtMe, ethylmethylamido)", "ωB97M-V": 302.1, "PBE0-D3(BJ)": 284.8, "r²SCAN-D4": 268.5, "ωB97M(2)": 300.8, "CCSD(T)": 298.7}, {"member": "GeCl3(NEt2) (X = NEt2, diethylamido)", "ωB97M-V": 300.0, "PBE0-D3(BJ)": 284.9, "r²SCAN-D4": 269.2, "ωB97M(2)": 300.2, "CCSD(T)": 298.7}, {"member": "GeCl3(NiPr2) (X = NiPr2, diisopropylamido)", "ωB97M-V": 280.2, "PBE0-D3(BJ)": 265.4, "r²SCAN-D4": 242.2, "ωB97M(2)": 279.1, "CCSD(T)": 277.7}, {"member": "GeCl3(OEt) (X = OEt, ethoxo)", "ωB97M-V": 243.8, "PBE0-D3(BJ)": 240.0, "r²SCAN-D4": 225.2, "ωB97M(2)": 244.5, "CCSD(T)": 248.5}, {"member": "GeCl3(OiPr) (X = OiPr, isopropoxo)", "ωB97M-V": 223.3, "PBE0-D3(BJ)": 217.2, "r²SCAN-D4": 201.6, "ωB97M(2)": 225.2, "CCSD(T)": 231.1}, {"member": "GeCl3(OtBu) (X = OtBu, tert-butoxo)", "ωB97M-V": 197.4, "PBE0-D3(BJ)": 190.0, "r²SCAN-D4": 173.3, "ωB97M(2)": 199.9, "CCSD(T)": 207.6}, {"member": "GeCl3(StBu) (X = StBu, tert-butanethiolato)", "ωB97M-V": 176.2, "PBE0-D3(BJ)": 169.7, "r²SCAN-D4": 153.6, "ωB97M(2)": 186.8, "CCSD(T)": 193.1}], "agreement": {"margin": 4.0, "all methods": {"on_each_member's_sign": {"agree": 10, "disagree": 0}, "on_each_pair's_order": {"agree": 42, "disagree": 0, "too_close_to_tell": 3}}, "PBE0-D3(BJ) against ωB97M-V": {"on_each_member's_sign": {"agree": 10, "disagree": 0}, "on_each_pair's_order": {"agree": 42, "disagree": 0, "too_close_to_tell": 3}, "mean_difference": -10.6, "mean_absolute_difference_as_percent_of_the_mean_size": 4.1, "mean_absolute_difference_in_changes_between_members_as_percent_of_their_mean_size": 10.2}, "r²SCAN-D4 against ωB97M-V": {"on_each_member's_sign": {"agree": 10, "disagree": 0}, "on_each_pair's_order": {"agree": 42, "disagree": 0, "too_close_to_tell": 3}, "mean_difference": -28.2, "mean_absolute_difference_as_percent_of_the_mean_size": 10.9, "mean_absolute_difference_in_changes_between_members_as_percent_of_their_mean_size": 14.1}, "ωB97M(2) against ωB97M-V": {"on_each_member's_sign": {"agree": 10, "disagree": 0}, "on_each_pair's_order": {"agree": 42, "disagree": 0, "too_close_to_tell": 3}, "mean_difference": 2.26, "mean_absolute_difference_as_percent_of_the_mean_size": 1.1, "mean_absolute_difference_in_changes_between_members_as_percent_of_their_mean_size": 6.9}, "CCSD(T) against ωB97M-V": {"on_each_member's_sign": {"agree": 10, "disagree": 0}, "on_each_pair's_order": {"agree": 42, "disagree": 0, "too_close_to_tell": 3}, "mean_difference": 4.17, "mean_absolute_difference_as_percent_of_the_mean_size": 2.2, "mean_absolute_difference_in_changes_between_members_as_percent_of_their_mean_size": 14.2}}}]}